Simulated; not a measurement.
{"formula": "CdV2O6", "space_group": "C2/m", "property": "point defect", "of": {"defect": "In on Cd's site"}, "method": {"name": "r²SCAN supercell at one k-point, searched from several starting structures in PBEsol, corrected for its size, and set against HSE06's band edges", "program": "VASP 6.6.1, with our DFT code for the band edges and the permittivity, and pydefect 0.10.1 for the correction"}, "notes": ["Charges from +1 to −1 were calculated, in a supercell of 72 atoms whose images lie 9.9 Å apart. There, at one mean-value k-point, away from Γ, VASP relaxed ten defect structures with PBEsol, and then, with r²SCAN, the best at each charge that the defect held. A relaxation stops, often at its first step in the second functional, once it is predicted to gain under 4 meV more in the first or 8 meV in the second, and that gain is counted. One that runs out of steps may have up to 50 meV left. The size correction (after Kumagai and Oba) uses a static permittivity of 9 to 27 by axis.", "The remaining notes are on the crystal's structure and ground state.", "In our tests on thirteen oxides of pentavalent V, the gap in r²SCAN was from 13% narrower than the measured one to 30% wider, and more often wider."], "caution": "Some of these results are doubtful; see the notes after them.", "structure": {"cell": {"a": 9.403, "b": 3.538, "c": 6.979, "beta": 112.48}, "sites": [["Cd", "2a", 0, 0, 0], ["V", "4i", 0.1863, 0, 0.6398], ["O", "4i", 0.0298, 0, 0.6976], ["O", "4i", 0.3051, 0, 0.4361], ["O", "4i", 0.3338, 0, 0.8706]], "relaxed_in": "r²SCAN", "starting_structure": "a measured one from the Crystallography Open Database"}, "values": {"host_band_gap_eV": 3.69, "stable_charges": [1, 0], "further_charges_may_be_stable": true, "transition_levels": [{"charges": "+1/0", "above_valence_band_eV": 2.92, "below_conduction_band_eV": 0.77}], "formation_energy_with_fermi_level_at_valence_band_top_eV": {"+1": -2.45, "0": 0.47, "-1": 4.77}, "formation_energy_with_fermi_level_in_mid_gap_eV": -0.61, "growth_for_these_energies": {"favours_the_defect": "most", "chemical_potentials_from_elements_at_0_K_eV": {"In": -2.38, "Cd": -1.49}, "in_equilibrium_with": ["solid Cd₂V₂O₇ from the Materials Project", "solid V₆O₁₃ from the Materials Project", "solid InVO₄ from the Materials Project"]}, "unpaired_electrons": {"+1": 0, "0": 1}, "capture_of_a_carrier": {"charge_before": 0, "captures": "hole", "zero_phonon_line_eV": 2.92, "relaxation_energy_eV": 0.28, "mean_phonon_energy_meV": null, "huang_rhys_factor": null, "classical_barrier_to_nonradiative_capture_eV": null, "emission_peak_if_radiative_eV": 2.64, "emission_width_at_300_K_eV": 0.28}}, "ground_state": {"method": "r²SCAN", "program": "our DFT code", "energy_above_hull_meV_per_atom": 0, "magnetic_order": "none"}, "notes_on_the_results": {"notes": ["Aligned by the mean electrostatic potential, HSE06's valence-band top lies 0.65 eV below r²SCAN's, and its conduction-band bottom 0.52 eV above r²SCAN's, whose gap is 2.52 eV with the supercell's settings. Unless it is said below, a deep level stays put while those edges move, so its depth changes by that edge's shift.", "At a charge of +1, it has 6 O at 2.14 to 2.19 Å, where Cd had 6 O at 2.23 to 2.30 Å. At a charge of 0, with one unpaired electron and 62% of the atoms' spin on four V, it has 6 O at 2.16 to 2.20 Å, where Cd had 6 O at 2.23 to 2.30 Å.", "At a charge of 0 the defect can capture a hole from the valence-band top, which frees 2.92 eV. The atoms then move, by 0.5 amu^½ Å in mass-weighted distance, and give 0.28 eV to phonons, so the emission peaks at 2.64 eV. Of that relaxation, 0.21 eV is the correction for the cell's size, mostly for the ions' polarisation beyond it. The motion and its forces are only those within the cell. They relax too little within the cell for the phonons' energy to be told from noise, but by a classical estimate the band is 0.28 eV wide at half its height at 300 K. As it came, that energy is 86 meV, for a Huang–Rhys factor of 3.3, which is only for information. The two states' parabolas cross 6.2 eV up, which is the classical barrier to capture without light. Any error in HSE06's gap passes into these energies. With so little relaxation the barrier can't be told from noise either. In our tests in GaN, this method's emission peaks were 0.15 to 0.9 eV too low.", "At a charge of −1 the extra electrons spread widely from each of the search's usual starting structures that settled in PBEsol, whose conduction band lies too low. So four distorted starting structures were relaxed again at a k-point where that band lies 0.07 eV higher. None gave a settled structure with those electrons localised in the gap. A DX centre isn't ruled out.", "O₂ is taken as no richer than at 1000 K and 1 bar, and all else is at 0 K. With the Fermi level less than 2.45 eV above the valence-band top its energy is below zero, so it would form until it had pushed the Fermi level back.", "At a charge of −1, where it isn't stable, the last carriers may be the band's own, which only so small a cell holds near the defect. Only the nearest neighbours are listed, so longer bonds may be left out. In such a compound of V, HSE06's gap may be too wide as well as too narrow, and the levels' depths err with it. The edges' error also passes into the formation energies of charged states, and of those with a shallow or localised carrier.", "Another form of this crystal is 1 meV per atom lower, so this one may be unstable to a distortion that this supercell can't hold."], "on_the_method": {"known_error": "Twenty donors' levels were 0.15 eV from measured ones on average, but the seven deeper than 0.1 eV were 0.4 off and the worst 1.4; formation energies were 0.5 eV off for Schottky and Frenkel pairs, nearly all in halides, and a like calculation of neutral oxygen vacancies was 0.8 eV off."}}, "run_times": {"this_property": ["Our DFT code, r²SCAN single point (9 atoms, 100 k-points): 6 s on 4 vCPUs (Intel Xeon 6975P-C).", "Our DFT code, HSE06 single point with band energies (9 atoms, 100 k-points, bands at 6 k-points): 36 s on 16 vCPUs (AMD EPYC).", "Our DFT code, r²SCAN single point with band energies (9 atoms, 225 k-points, bands at 4 k-points): 15 s on 4 vCPUs (Intel Xeon Platinum 8259CL).", "Our DFT code, r²SCAN DFPT Γ-point phonons, permittivity and Born charges with their ground state (9 atoms, 144 k-points, further k-points of its own for the field's response): 14 s on 16 vCPUs (AMD EPYC).", "pydefect, finite-size charge corrections, 19 runs: 2 to 4 s each on 4 vCPUs (AMD EPYC), summing to 44 s.", "Its runs, timed or not, include those on the perfect crystal, and any on an element, but not those behind its hull of competing phases."]}}